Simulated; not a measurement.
{"material": "amorphous Si₇₇Y₁₈Ca₅ oxynitride with 43% N", "nominal_atomic_percent": {"Ca": 1.98, "N": 26.01, "O": 34.48, "Si": 30.42, "Y": 7.11}, "how_its_cells_were_made": "The learned potential PET-MAD-S 1.6 cooled 6 melts of about 99 atoms (starting temperature 3600 to 4300 K) at 79 to 95 K/ps, with its pressure corrected to DFT's, to 45% of their starting temperature, and then to 300 K in a few ps. VASP, in r²SCAN+rVV10 without spin, then relaxed each glass's atoms and volume at 0 K. Springs kept the hot anions from pairing. So fast a quench leaves more disorder than a real glass has, and the composition may really crystallise or unmix.", "cell": "Number 2 of 6. One cell's values scatter about the glass's.", "atoms_in_the_cell": {"Ca": 2, "N": 27, "O": 36, "Si": 32, "Y": 7}, "structure": {"method": "A learned potential's quench, last relaxed in r²SCAN+rVV10 by our DFT code.", "cubic_cell_side_angstrom": 11.195, "positions_angstrom": {"Ca": [[5.42, 8.35, 6.64], [5.55, 1.69, 6.23]], "N": [[2.06, 1.8, 8.49], [10.38, 9.04, 8.06], [1.76, 4.61, 9.47], [2.74, 9.76, 1.36], [4.37, 5.19, 8.47], [10.11, 5.55, 8.86], [3.72, 1.95, 11.1], [5.37, 7.07, 1.26], [6.27, 10.63, 5.71], [6.3, 2.53, 10.54], [8.29, 8.68, 5.56], [7.45, 6.85, 3.23], [7.19, 8.75, 0.04], [8.63, 10.28, 9.97], [0.8, 8.92, 10.55], [0.29, 6.24, 11.15], [7.85, 1.61, 2.51], [1.54, 9.9, 7.85], [11.16, 11.16, 6.01], [10.3, 0.62, 3.25], [10.46, 5.48, 5.94], [4.75, 5.93, 3.69], [10.3, 2.63, 5.09], [4.34, 4.62, 11.17], [5.8, 8.53, 4.01], [10.79, 0.42, 9.16], [2.27, 11.12, 10.06]], "O": [[4.53, 1.16, 8.66], [6.17, 6.69, 9.85], [7.6, 9.98, 3.26], [10.84, 2.99, 1.18], [5.04, 0.03, 3.28], [2.88, 5.97, 1.77], [0.31, 8.23, 5.88], [6.98, 1.78, 8.35], [9.77, 8.34, 0.72], [6.5, 9.04, 8.42], [9.74, 5.31, 2.39], [8.99, 3.04, 9.67], [11.14, 3.17, 8.09], [7.03, 4.52, 8.85], [2.24, 4.17, 6.94], [2.81, 7.88, 3.56], [0.47, 11.11, 0.97], [3.29, 6.71, 10.52], [1.83, 1.22, 2.83], [6.06, 10.97, 10.22], [1.04, 7.11, 8.55], [6.48, 6.31, 7.09], [6.09, 2.8, 4.29], [7.34, 4.21, 2.36], [7.84, 6.13, 0.66], [5.26, 2.67, 1.83], [1.05, 9.94, 3.4], [8.52, 10.84, 7.43], [1.82, 5.41, 3.87], [4.81, 3.87, 6.27], [3.5, 6.32, 6.21], [8.93, 10.76, 1.31], [8.82, 3.72, 7.19], [8.38, 4.34, 4.71], [8.65, 0.3, 4.95], [0.81, 7.84, 1.92]], "Si": [[3.35, 5.21, 9.82], [7.94, 10.36, 6.0], [6.01, 5.73, 8.55], [1.94, 8.86, 2.57], [7.38, 3.07, 9.35], [1.68, 10.19, 0.12], [1.21, 0.25, 8.67], [8.64, 0.16, 2.89], [9.79, 3.98, 8.47], [5.68, 7.13, 2.97], [3.19, 1.29, 9.68], [5.94, 10.24, 4.1], [8.18, 5.64, 2.18], [7.58, 8.36, 4.08], [8.72, 9.48, 0.3], [6.68, 7.15, 0.12], [0.1, 7.8, 0.45], [0.64, 0.16, 2.66], [1.52, 3.38, 8.23], [9.62, 10.5, 8.6], [4.93, 3.06, 0.25], [9.62, 4.04, 5.75], [6.98, 9.68, 9.77], [0.28, 9.68, 6.61], [3.12, 6.24, 3.4], [3.75, 4.89, 6.9], [4.06, 6.17, 0.67], [0.74, 8.71, 8.85], [0.43, 5.84, 9.53], [10.27, 0.95, 5.05], [5.91, 1.2, 9.51], [6.61, 2.71, 2.78]], "Y": [[3.63, 0.7, 1.85], [10.09, 1.32, 11.15], [9.54, 3.07, 3.02], [0.63, 4.96, 1.68], [1.25, 6.29, 5.81], [9.46, 7.1, 7.0], [6.31, 4.89, 5.04]]}}, "density": {"method": "The volume that VASP's r²SCAN+rVV10 gave after the learned potential's quench.", "known_error": "It was 4% from the measured density (root mean square) in 45 oxide glasses and dense films.", "g_per_cm3": 3.02}, "thermal_conductivity": {"method": "Calculated by the harmonic theory of Allen and Feldman, in r²SCAN+rVV10 without spin, by our plane-wave PAW DFT code. That relaxed the cell's atoms again at its volume, to 0.003 eV/Å, and found its force constants by perturbation theory, at 500 eV and Γ. They were interpolated to 4×4×4 wavevectors, with the long-ranged forces of the Born charges. A mode's diffusivity sums its couplings to the others by the heat flux, and we gave that sum's delta function a Gaussian's standard deviation of 1.5 meV, which is four spacings of the lower half of the modes. The modes have Bose–Einstein statistics, and the structure is frozen at every temperature. Anharmonicity, the long free paths of sound waves, any electrons' heat and a film's interfaces are left out.", "known_error": "It usually reads low, and it failed its check on films. For about 55 bulk oxide glasses at room temperature, it gave a median 0.8 of the measured value, and 0.65 to 1.1 for eight in ten. About a quarter of those were measured as diffusivities, which we multiplied by our own heat capacities. For 19 oxide and nitride films the median was 0.8 too, but that range was 0.5 to 1.6, and it predicted the changes between one laboratory's films no better than assuming none. In–Zn and In–Ga–Zn oxides read 0.45 to 0.75, and no oxide of Hf or Zr could be checked. Other temperatures are nearly unchecked, and the cold values can be much lower still, as Si₃N₄'s was at 100 K.", "at_300_k_w_per_m_k": 0.841, "along_x_y_and_z_at_300_k_w_per_m_k": [0.809, 0.907, 0.806], "by_temperature_w_per_m_k": {"100 K": 0.386, "150 K": 0.556, "200 K": 0.68, "250 K": 0.772, "300 K": 0.841, "400 K": 0.935, "500 K": 0.992, "600 K": 1.03}}, "dielectric_response": {"method": "Perturbation theory in r²SCAN+rVV10 by our DFT code, on a shifted 2×2×2 mesh, with the ions' part from the harmonic modes at Γ. One soft mode can dominate that part in a cell.", "known_error": "These weren't themselves checked against measurements. In 356 oxide cells both constants were a median 2% above those of a method in VASP, whose static constant erred by about 25% against measured oxides. That one was 1.6 to 1.8 times too high for five of nine films with much La or Zr, and only 0.4 to 0.6 of the four highest measured constants, those of Nb₂O₅, SrTa₂O₆, LaLuO₃ and a bismuth borate.", "electronic_dielectric_constant": 3.15, "static_dielectric_constant": 8.16, "mean_born_charges_e": {"Ca": 2.49, "N": -2.25, "O": -1.93, "Si": 3.14, "Y": 3.53}}, "run_times": ["r²SCAN+rVV10 relaxation, perturbation theory with a field and Allen–Feldman sums in our DFT code (104 atoms): 616 s on 16 vCPUs (AMD EPYC)."]}